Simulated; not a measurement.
{"formula": "AcCuUS5", "space_group": "C2/c", "property": "relaxed structure and formation energy", "method": {"name": "r²SCAN+rVV10", "program": "dft", "known_error": "On compounds of Pa to Cm in our tests, with or without rVV10, it missed over 50 measured formation enthalpies by 0.07 to 0.08 eV per atom and 147 volumes by 2.2% on average."}, "notes": ["The values with spin–orbit coupling rest on a further run, with no atom moved. All the others leave it out. With Pa to Cm we haven't tested the coupling's effect on the formation energy against measurement, and it can differ much between functionals and between programs.", "The hull is built from a list of measured and predicted phases of these elements, in the same method. Most of those were relaxed by a learned potential and then loosely by DFT, which in a few left the potential's cell as it was.", "In our tests the cohesive energies of 22 transition metals missed by 0.4 eV per atom on average, and a compound carries its elements' errors in proportion.", "In our tests the cohesive energies of Th to Cm missed by up to 1 eV per atom.", "A label such as S1 counts that element's sites, in the structure's order.", "The formation energy is relative to fcc Cu, fcc Ac, α-U and orthorhombic S₈.", "Our list of phases has no other structure of this formula, so none was compared.", "Actinium and uranium have no stable isotopes, so this crystal is radioactive.", "Its two gaps alone don't show whether spin–orbit coupling has inverted the bands.", "r²SCAN+rVV10 puts Cu's and Ag's filled d levels too high, so such a compound's gap is typically 0.6 to 1.1 eV too narrow, and can close.", "With spin–orbit coupling a gap in r²SCAN+rVV10 is usually too narrow, unless the bands are inverted, so it needn't be nearer the real one than the gap without."], "caution": "Some of these results are doubtful; see the notes after them.", "values": {"formation_energy_eV_per_atom": -1.448, "energy_above_hull_meV_per_atom": 150, "cohesive_energy_eV_per_atom": 5.12, "band_gap_eV": 0.53, "gap_is_direct": false, "least_direct_gap_eV": 0.57, "density_g_per_cm3": 5.92, "volume_Å3_per_atom": 24.16, "magnetic_order": "none", "formation_energy_with_spin_orbit_eV_per_atom": -1.468, "band_gap_with_spin_orbit_eV": 0.33, "least_direct_gap_with_spin_orbit_eV": 0.4, "dimensions_of_bonding": 3, "is_polar": false, "nearest_neighbours_Å": {"Cu–S": 2.27, "U–S": 2.51, "Ac–S": 2.97}, "neighbours": {"Cu": "4 S (2 at 2.27 and 2 at 2.30 Å) and 1 Ac at 3.45 Å [CuS₄ tetrahedron, angles 100 to 118°]", "Ac": "9 S (5 at 2.97 to 3.00 and 4 at 3.46 to 3.72 Å) and 1 Cu at 3.45 Å", "U": "6 S (2 at 2.51, 2 at 2.55 and 2 at 2.59 Å) [US₆ octahedron, angles 82 to 98°]", "S1": "2 U at 2.55 Å (124° apart) and 1 Ac at 2.97 Å", "S2": "1 Cu at 2.27 Å, 1 U at 2.51 Å and 2 Ac at 2.98 and 3.72 Å", "S3": "1 Cu at 2.30 Å, 1 U at 2.59 Å and 2 Ac at 3.00 and 3.46 Å"}, "lowest_mixture_of_other_formulas": [{"formula": "Ac2US5", "space_group": "Pnma", "share_of_atoms": 0.5, "formation_energy_eV_per_atom": -2.349, "structure_is_by_analogy": true}, {"formula": "CuS2", "space_group": "Pnnm", "share_of_atoms": 0.25, "formation_energy_eV_per_atom": -0.214, "structure_is_from": "the Materials Project"}, {"formula": "Cu2U3S7", "space_group": "P6_3", "share_of_atoms": 0.25, "formation_energy_eV_per_atom": -1.477, "structure_is_from": "the Materials Project"}], "energy_above_that_mixture_meV_per_atom": 150}, "structure": {"cell": {"a": 8.016, "b": 11.236, "c": 9.017, "beta": 107.83}, "sites": [["Cu", "4e", 0, 0.3228, 0.25], ["Ac", "4e", 0, 0.6299, 0.25], ["U", "4a", 0, 0, 0], ["S", "4e", 0, 0.8944, 0.25], ["S", "8f", 0.1233, 0.196, 0.118], ["S", "8f", 0.1811, 0.4281, 0.4554]], "relaxed_in": "r²SCAN+rVV10", "before_relaxation": {"source": "a calculated one from the Alexandria database", "space_group": "C2/c", "cell": {"a": 8.422, "b": 11.166, "c": 9.596, "beta": 114.2}, "sites": [["Cu", "4e", 0, 0.3108, 0.25], ["Ac", "4e", 0, 0.6579, 0.25], ["U", "4a", 0, 0, 0], ["S", "4e", 0, 0.9197, 0.25], ["S", "8f", 0.1077, 0.2136, 0.0961], ["S", "8f", 0.1869, 0.4421, 0.428]]}}, "notes_on_the_results": {"notes": ["DFT reaches this structure both by itself and after a learned potential has taken the relaxation's first steps. No distortion of lower symmetry was looked for, except any that an order of spins or orbitals brings, so the crystal may be unstable against one.", "With a gap as narrow as this crystal's, r²SCAN+rVV10 can put the wrong valley lowest, as it does in Ge.", "Through its 4 S, Cu shares edges with 3 Ac, and corners with 2 Ac and 4 U. Through its 9 S, Ac shares edges with 3 Cu, 4 Ac and 4 U, and corners with 2 Cu and 2 U. Through its 6 S, U shares edges with 4 Ac, and corners with 4 Cu, 2 Ac and 2 U (U–S–U 124°).", "No moments survive from a start with parallel spins.", "The band gap is indirect, from a point near k = (0.73, 0, −0.33) to the zone-boundary point k = (0.5, 0.5, 0). The least direct gap lies at a point near k = (0.71, 0, −0.29). Here k is in the reciprocal axes of the conventional cell."]}, "run_times": {"relaxation_and_ground_state": ["The learned potential PET-OMat, first guess at the structure, which DFT may not use (16 atoms): 11 s on 4 vCPUs (AMD EPYC).", "r²SCAN+rVV10 single point, 3 runs (16 atoms): from 1.7 min (30 k-points) to 5.7 min (24 k-points, spin-polarised) on 4 vCPUs (Intel Xeon), summing to 11 min.", "r²SCAN+rVV10 single point, 3 runs (16 atoms): from 21 s (128 k-points) to 70 s (96 k-points) on 16 vCPUs, summing to 2.3 min.", "r²SCAN+rVV10 relaxation, 3 runs (16 atoms): from 35 s (24 k-points, 2 steps) to 3.0 min (48 k-points, 11 steps) on 16 vCPUs (Intel Xeon), summing to 6.1 min.", "r²SCAN+rVV10 single point with band energies, 3 runs (16 atoms, 63 k-points): from 32 s (bands at 33 k-points) to 61 s (bands at 116 k-points) on 16 vCPUs (Intel Xeon), summing to 2.2 min.", "r²SCAN+rVV10+SOC single point with band energies, 2 runs (16 atoms, 30 k-points): 2.0 min (bands at 13 k-points) and 20 min (with a search for the band edges over many further k-points) on 16 vCPUs (Intel Xeon).", "Together these used 9.5 vCPU-hours."]}}